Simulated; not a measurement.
{"series": "SiHOH* → OH* + SiH*, on the clean faces of conductors", "what_changes": "the face", "about": "These values are gathered from the members' own records, and the series may have further members that aren't given here. A pair of members is compared in the methods that have both. The methods disagree on it if two put it in opposite orders, each by more than any stated margin, and it's otherwise too close to tell if one is within that margin. Signs are counted likewise. A percentage is null where the mean size is within the margin. Agreement between methods doesn't show that they're right.", "quantities": [{"quantity": "the reaction's energy, in eV", "methods_and_checks": ["Plane-wave PAW DFT. rev-vdW-DF2 made the structures and vibrations, from starts that learned potentials proposed, and r²SCAN+rVV10, optB88-vdW and RPBE are single points on those structures. optB88-vdW is close kin to rev-vdW-DF2, so their agreement shows little, and RPBE has no dispersion, so it binds large fragments too weakly. A star marks what is adsorbed. Each fragment is alone in its cell on a clean face, where a film that grows is crowded and rough. Energies are electronic, with no zero-point energy unless they say so. Against 9 binding energies of H, O and small molecules on Ru, Rh and Ir, derived from measurements, the mean absolute error was 0.33 eV (29% of the mean size) in rev-vdW-DF2, 0.49 (43%) in r²SCAN+rVV10, 0.33 (29%) in optB88-vdW and 0.29 (25%) in RPBE. In rev-vdW-DF2, all of them were too strong. RPBE's error is mostly that of NH₃ and two alkanes, which it binds too weakly or not at all. In rev-vdW-DF2, 7 differences between them of over 0.2 eV (0.61 on average) were 25% off, and 100% had the right sign. So rev-vdW-DF2 missed our pass mark (0.2 eV and 25%, with differences under 50% off and 85% right in sign). Trends between faces are barely tested. No measured case had a halogen, a precursor or a large ligand, or was on Mo or a compound."], "members": [{"member": "CsCl-type RuSi(110)", "rev-vdW-DF2": 0.84, "r²SCAN+rVV10": 0.98, "optB88-vdW": 0.65, "RPBE": 0.83}, {"member": "Mo(110)", "rev-vdW-DF2": -0.31, "r²SCAN+rVV10": -0.35, "optB88-vdW": -0.35, "RPBE": -0.05}, {"member": "Mo(111)", "rev-vdW-DF2": -0.26, "r²SCAN+rVV10": -0.32, "optB88-vdW": -0.28, "RPBE": -0.28}, {"member": "Mo(321)", "rev-vdW-DF2": -0.78, "r²SCAN+rVV10": -0.85, "optB88-vdW": -0.77, "RPBE": -0.66}, {"member": "Mo₃Si(110)", "rev-vdW-DF2": 0.27, "r²SCAN+rVV10": 0.31, "optB88-vdW": 0.24, "RPBE": 0.28}, {"member": "Mo₅Si₃(110)", "rev-vdW-DF2": 0.07, "r²SCAN+rVV10": 0.03, "optB88-vdW": 0.09, "RPBE": 0.23}, {"member": "Ru(0001)", "note": "SiHOH* is 0.13 eV higher in rev-vdW-DF2 in the lowest pose found with no bond past the usual limit.", "rev-vdW-DF2": 0.84, "r²SCAN+rVV10": 0.9, "optB88-vdW": 0.82, "RPBE": 1.09}, {"member": "Ru(10-11)", "rev-vdW-DF2": -0.12, "r²SCAN+rVV10": -0.15, "optB88-vdW": -0.1, "RPBE": 0.15}, {"member": "Ru(10-15)", "rev-vdW-DF2": -0.74, "r²SCAN+rVV10": -0.81, "optB88-vdW": -0.67, "RPBE": -0.64}, {"member": "W(110)", "rev-vdW-DF2": -0.23, "r²SCAN+rVV10": -0.28, "optB88-vdW": -0.24, "RPBE": 0.05}, {"member": "hexagonal MoSi₂(10-11)", "rev-vdW-DF2": -0.22, "r²SCAN+rVV10": -0.32, "optB88-vdW": -0.25, "RPBE": -0.21}, {"member": "tetragonal MoSi₂(110)", "rev-vdW-DF2": 0.17, "r²SCAN+rVV10": 0.18, "optB88-vdW": 0.14, "RPBE": 0.31}, {"member": "tetragonal MoSi₂(112)", "note": "SiH* moves distant atoms of the slab by up to 0.42 Å, so its energy may include a change of the face itself.", "rev-vdW-DF2": -0.31, "r²SCAN+rVV10": -0.38, "optB88-vdW": -0.22, "RPBE": -0.36}, {"member": "tetragonal WSi₂(112)", "rev-vdW-DF2": -0.3, "r²SCAN+rVV10": -0.36, "optB88-vdW": -0.29, "RPBE": -0.33}], "agreement": {"margin": 0.05, "all methods but RPBE": {"on_each_member's_sign": {"agree": 13, "disagree": 0, "too_close_to_tell": 1}, "on_each_pair's_order": {"agree": 74, "disagree": 2, "too_close_to_tell": 15}}, "all methods": {"on_each_member's_sign": {"agree": 10, "disagree": 1, "too_close_to_tell": 3}, "on_each_pair's_order": {"agree": 72, "disagree": 6, "too_close_to_tell": 13}}, "r²SCAN+rVV10 against rev-vdW-DF2": {"on_each_member's_sign": {"agree": 13, "disagree": 0, "too_close_to_tell": 1}, "on_each_pair's_order": {"agree": 78, "disagree": 0, "too_close_to_tell": 13}, "mean_difference": -0.0243, "mean_absolute_difference_as_percent_of_the_mean_size": 15.4, "mean_absolute_difference_in_changes_between_members_as_percent_of_their_mean_size": 12.8}, "optB88-vdW against rev-vdW-DF2": {"on_each_member's_sign": {"agree": 14, "disagree": 0}, "on_each_pair's_order": {"agree": 75, "disagree": 0, "too_close_to_tell": 16}, "mean_difference": -0.0107, "mean_absolute_difference_as_percent_of_the_mean_size": 10.8, "mean_absolute_difference_in_changes_between_members_as_percent_of_their_mean_size": 12.1}, "RPBE against rev-vdW-DF2": {"on_each_member's_sign": {"agree": 11, "disagree": 1, "too_close_to_tell": 2}, "on_each_pair's_order": {"agree": 77, "disagree": 1, "too_close_to_tell": 13}, "mean_difference": 0.106, "mean_absolute_difference_as_percent_of_the_mean_size": 31.3, "mean_absolute_difference_in_changes_between_members_as_percent_of_their_mean_size": 26.6}}}, {"quantity": "the barrier, as the rise from the reactants to the highest of them, the top and the products, in eV", "methods_and_checks": ["Plane-wave PAW DFT. rev-vdW-DF2 made the structures and vibrations, from starts that learned potentials proposed, and r²SCAN+rVV10, optB88-vdW and RPBE are single points on those structures. optB88-vdW is close kin to rev-vdW-DF2, so their agreement shows little, and RPBE has no dispersion, so it binds large fragments too weakly. A star marks what is adsorbed. Each fragment is alone in its cell on a clean face, where a film that grows is crowded and rough. Energies are electronic, with no zero-point energy unless they say so. Against 15 barriers of small molecules on Ru, Rh, Ir and NiAl, derived from measurements (three are those of functionals that match molecular beams, one of them RPBE), the mean absolute error was 0.41 eV (46% of the mean size) in rev-vdW-DF2, 0.50 (55%) in r²SCAN+rVV10, 0.35 (39%) in optB88-vdW and 0.16 (18%) in RPBE. On average rev-vdW-DF2 put the 7 from the gas 0.56 eV (77%) too low, the 5 splittings on the surface 0.29 eV (31%) too low and the 3 recombinations 0.28 eV (22%) too high. In rev-vdW-DF2, 29 differences between them of over 0.2 eV (0.87 on average) were 58% off, and 86% had the right sign. So rev-vdW-DF2 missed our pass mark (0.2 eV and 25%, with differences under 50% off and 85% right in sign). RPBE met it. Trends between faces are barely tested. No measured case had a halogen, a precursor or a large ligand, or was on Mo or a silicide."], "members": [{"member": "CsCl-type RuSi(110)", "rev-vdW-DF2": 1.14, "r²SCAN+rVV10": 1.37, "optB88-vdW": 0.97, "RPBE": 1.22}, {"member": "Mo(110)", "rev-vdW-DF2": 0.64, "r²SCAN+rVV10": 0.75, "optB88-vdW": 0.58, "RPBE": 0.89}, {"member": "Mo(111)", "rev-vdW-DF2": 0.4, "r²SCAN+rVV10": 0.47, "optB88-vdW": 0.38, "RPBE": 0.32}, {"member": "Mo(321)", "note": "Further bonds part past its top.", "rev-vdW-DF2": 0.21, "r²SCAN+rVV10": 0.29, "optB88-vdW": 0.21, "RPBE": 0.32}, {"member": "Mo₃Si(110)", "rev-vdW-DF2": 0.48, "r²SCAN+rVV10": 0.55, "optB88-vdW": 0.46, "RPBE": 0.55}, {"member": "Mo₅Si₃(110)", "rev-vdW-DF2": 0.84, "r²SCAN+rVV10": 0.9, "optB88-vdW": 0.9, "RPBE": 0.96}, {"member": "Ru(0001)", "note": "SiHOH* is 0.13 eV higher in rev-vdW-DF2 in the lowest pose found with no bond past the usual limit. ", "rev-vdW-DF2": 1.35, "r²SCAN+rVV10": 1.48, "optB88-vdW": 1.31, "RPBE": 1.57}, {"member": "Ru(10-11)", "rev-vdW-DF2": 0.71, "r²SCAN+rVV10": 0.77, "optB88-vdW": 0.71, "RPBE": 0.91}, {"member": "Ru(10-15)", "rev-vdW-DF2": 0.71, "r²SCAN+rVV10": 0.8, "optB88-vdW": 0.7, "RPBE": 0.87}, {"member": "W(110)", "rev-vdW-DF2": 0.7, "r²SCAN+rVV10": 0.83, "optB88-vdW": 0.66, "RPBE": 0.82}, {"member": "hexagonal MoSi₂(10-11)", "rev-vdW-DF2": 0.23, "r²SCAN+rVV10": 0.23, "optB88-vdW": 0.23, "RPBE": 0.17}, {"member": "tetragonal MoSi₂(110)", "rev-vdW-DF2": 0.98, "r²SCAN+rVV10": 1.21, "optB88-vdW": 0.9, "RPBE": 1.06}, {"member": "tetragonal MoSi₂(112)", "note": "SiH* moves distant atoms of the slab by up to 0.42 Å, so its energy may include a change of the face itself.", "rev-vdW-DF2": 0.38, "r²SCAN+rVV10": 0.47, "optB88-vdW": 0.4, "RPBE": 0.4}, {"member": "tetragonal WSi₂(112)", "note": "The minimum just after the top lies 0.26 eV below the products apart, so the way back from there is that much higher.", "rev-vdW-DF2": 0.39, "r²SCAN+rVV10": 0.47, "optB88-vdW": 0.41, "RPBE": 0.41}], "agreement": {"margin": 0.05, "all methods but RPBE": {"on_each_member's_sign": {"agree": 14, "disagree": 0}, "on_each_pair's_order": {"agree": 80, "disagree": 0, "too_close_to_tell": 11}}, "all methods": {"on_each_member's_sign": {"agree": 14, "disagree": 0}, "on_each_pair's_order": {"agree": 77, "disagree": 2, "too_close_to_tell": 12}}, "r²SCAN+rVV10 against rev-vdW-DF2": {"on_each_member's_sign": {"agree": 14, "disagree": 0}, "on_each_pair's_order": {"agree": 82, "disagree": 0, "too_close_to_tell": 9}, "mean_difference": 0.102, "mean_absolute_difference_as_percent_of_the_mean_size": 15.6, "mean_absolute_difference_in_changes_between_members_as_percent_of_their_mean_size": 17.2}, "optB88-vdW against rev-vdW-DF2": {"on_each_member's_sign": {"agree": 14, "disagree": 0}, "on_each_pair's_order": {"agree": 82, "disagree": 0, "too_close_to_tell": 9}, "mean_difference": -0.0243, "mean_absolute_difference_as_percent_of_the_mean_size": 5.9, "mean_absolute_difference_in_changes_between_members_as_percent_of_their_mean_size": 15.0}, "RPBE against rev-vdW-DF2": {"on_each_member's_sign": {"agree": 14, "disagree": 0}, "on_each_pair's_order": {"agree": 79, "disagree": 1, "too_close_to_tell": 11}, "mean_difference": 0.0936, "mean_absolute_difference_as_percent_of_the_mean_size": 17.4, "mean_absolute_difference_in_changes_between_members_as_percent_of_their_mean_size": 29.1}}}]}